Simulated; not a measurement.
{"formula": "SrYPd2In4", "space_group": "Amm2", "property": "optical response and colour of a metal", "method": {"name": "r²SCAN", "program": "dft", "known_error": "In our tests on 21 metals, its reflectance near 633 nm missed the measured one by 4 percentage points in the median, but by 19 to 28 in copper, TiN and AuAl₂, and in an earlier test by 38 in VN."}, "notes": ["The spectrum is that of independent particles, without local fields or spin–orbit coupling. The free electrons' damping isn't calculated, but taken as 0.1 eV. The transitions between bands are smeared by 0.1 eV, and their lifetimes, which would smooth peaks and dips, are left out.", "A reflectance is a flat surface's at normal incidence, and the colour is that of its mirror reflection in daylight. They and ε are means over polarisations. The film is free-standing and has that mean ε, and the sunlight is AM1.5G. The sphere is far smaller than the wavelength, and a value for a range is a mean over photon energy. The dip is the lowest clear local minimum from 390 to 750 nm, and its place is only rough.", "The lowest plasmon is taken as the first energy at which ε₁ rises through zero with an ε₂ under 2, or under 5 if that zero is sharp. The strongest peak of energy loss can lie far higher. Over 8 eV ε₁ often grazes zero, so the plasmon can be many eV wide, and another zero could have counted. Its energy hasn't been tested against measurement."], "values": {"unscreened_plasma_energy_of_free_electrons_eV": 3.94, "least_unscreened_plasma_energy_over_polarisations_eV": 3.74, "polarisation_of_plasmon_and_onset": "along b", "lowest_plasmon_eV": 11.81, "interband_onset_eV": null, "reflectance_percent": {"450 nm": 53, "550 nm": 53, "633 nm": 54, "650 nm": 54}, "permittivity_at_633_nm": {"ε1": -1.4, "ε2": 19}, "dip_in_reflectance": {"wavelength_nm": 390, "reflectance_percent": 51}, "interband_ε2": {"0.5 eV": 61, "0.75 eV": 43, "1 eV": 29, "1.25 eV": 23, "1.5 eV": 20, "2 eV": 18, "3 eV": 12, "5 eV": 5.5}, "plasmonic_quality_−ε1/ε2_at_633_nm": 0.08, "colour_CIELAB": {"L*": 78, "a*": -1, "b*": 0, "C*": 1}, "sunlight_absorbed_by_an_opaque_piece_percent": 41, "daylight_through_a_10_nm_film_percent": 25, "width_of_hyperbolic_range_eV": 0.0, "absorption_of_a_small_sphere_in_water_um2_per_um3": {"400 to 700 nm": 17, "700 to 1350 nm": 6.3}, "mean_interband_ε2_from_800_to_2500_nm": 32}, "structure": {"cell": {"a": 7.702, "b": 4.523, "c": 10.648}, "sites": [["Sr", "2a", 0, 0, 0], ["Y", "2b", 0.5, 0, 0.1385], ["Pd", "2a", 0, 0, 0.2821], ["Pd", "2b", 0.5, 0, 0.8564], ["In", "4c", 0.203, 0, 0.7113], ["In", "4c", 0.3066, 0, 0.4245]], "relaxed_in": "r²SCAN", "starting_structure": "a calculated one from the Open Quantum Materials Database"}, "ground_state": {"method": "r²SCAN", "program": "dft", "energy_above_hull_meV_per_atom": 29, "magnetic_order": "none"}, "notes_on_the_results": {"notes": ["The free electrons' plasma energy is 3.94 eV (3.7 along a, 4.2 along b and 3.9 along c). The plasmon is given for light polarised along b, where the crystal conducts best. That polarisation's ε₁ first rises through zero at 1.47 eV, but with an ε₂ of 17 that is too damped to count as a plasmon. The lowest zero that is sharp, or has little loss, is the plasmon at 11.81 eV.", "For light polarised along b, the ε₂ of the transitions between bands is already over 1 at 0.3 eV, the lowest energy that is looked at, so no onset is given. A clear window, in which it stays under 1 just above the plasmon, is looked for only where the plasmon lies under 5 eV.", "At 633 nm, depending on the polarisation, it reflects 50% along a, 55% along b and 57% along c, a contrast of 7 points.", "The absorption of a small sphere of it in water has no strong, clear peak between 0.5 and 5 eV, but rises to 88 μm² per μm³ by 5 eV. The sphere's plasmon needs ε₁ near −3.5 and a small ε₂.", "From 2.06 eV to 3.20 eV, ε₁ is negative for one polarisation and positive for another, and that is the widest of several such stretches. But to count as hyperbolic it has to be larger in size than ε₂ in both, and no such range is 0.05 eV wide. Within that stretch it comes nearest at 2.72 eV, where ε is 1.4 + 14i along a, −1.7 + 12i along b and −10 + 12i along c."]}, "run_times": {"this_property": ["r²SCAN single point with independent-particle optics (8 atoms, 320 k-points, 80-point k-mesh for the optics, 129 bands, k·p interpolation between the k-points): 88 s on 4 vCPUs (AMD EPYC)."]}}